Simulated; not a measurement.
{"formula": "RbZnRhF6", "space_group": "Imma", "property": "orbital make-up of the electronic states", "method": {"name": "r²SCAN, with Löwdin's projections of the states", "program": "our DFT code", "known_error": "In our tests on 61 crystals, our DFT code and VASP agreed within 0.05 eV on a centre and 1 point on a share nine times in ten, but another choice of orbitals often changes a share by 10 to 60% of itself, and typically moves a centre by 0.1 eV, or by 0.3 for an early metal's d and 0.7 for a metal's p."}, "notes": ["Our DFT code projects the states on free atoms' orbitals, made orthogonal by Löwdin's method, and our own script averages over energy, so counts and shares are approximate.", "A shell's centre is the mean energy of the middle 80% of its filled states, over all its element's atoms, and its marks are the means around their 10% and 90% points. Its count includes its share of the bonds, so a formally empty shell has one too.", "What a shell has below the lowest energy that is counted, as in the 2s bands of N, O and F, is left out, so its count can be short.", "In our tests against measurement (in arXiv:1505.05245 and arXiv:2007.11150), r²SCAN put the d states of Zn and Cd 1.6 to 3.2 eV too high.", "Energies are from the valence-band top, and states are counted down to −12 eV, or −17 for Rb 4p and Zn 3d. A shell may have gaps between its marks, so its centre is a mean and needn't be a level. Weight in a distant band can pull a mark far out, and the centre too.", "The shares of the highest filled and the lowest empty state are means over any states that are degenerate with them. Those within 0.3 eV can differ, since a flatter band nearby can outweigh that state.", "The rest of the states lies in shells that aren't named, such as most elements' outer s, or in no orbital, as between the atoms. Most metals' empty p shells aren't projected on, so their neighbours' counts and shares take in part of that weight.", "These states are calculated without spin–orbit coupling, which would split Rb 4p.", "The remaining notes are on the crystal's structure and ground state.", "In our tests on compounds of Rh, Ir, Pd, Pt or Au with oxygen or a halogen, the gap in r²SCAN was typically 30 to 50% narrower than HSE06's, which may itself be too wide."], "values": {"filled_shells": {"Rb 4p": {"electrons_per_atom": 6.0, "centre_eV": -9.59, "lower_mark_eV": -9.7, "upper_mark_eV": -9.5}, "Zn 3d": {"electrons_per_atom": 9.9, "centre_eV": -4.05, "lower_mark_eV": -5.9, "upper_mark_eV": -2.0}, "Rh 4d": {"electrons_per_atom": 7.1, "centre_eV": -1.92, "lower_mark_eV": -6.4, "upper_mark_eV": -0.1}, "F 2p": {"electrons_per_atom": 5.7, "centre_eV": -4.31, "lower_mark_eV": -6.4, "upper_mark_eV": -2.2}}, "shares_within_0.3_eV_of_the_valence_band_top_percent": {"Rh 4d": 72, "F 2p": 25, "Zn 3d": 1, "the rest": 2}, "shares_within_0.3_eV_of_the_conduction_band_bottom_percent": {"Rh 4d": 71, "F 2p": 21, "the rest": 7}, "shares_of_the_highest_filled_state_percent": {"Rh 4d": 69, "F 2p": 28, "Zn 3d": 2, "the rest": 2}, "shares_of_the_lowest_empty_state_percent": {"Rh 4d": 72, "F 2p": 20, "the rest": 8}}, "structure": {"cell": {"a": 7.27, "b": 7.262, "c": 10.525}, "sites": [["Rb", "4e", 0, 0.25, 0.5988], ["Zn", "4c", 0.25, 0.25, 0.25], ["Rh", "4a", 0, 0, 0], ["F", "4e", 0, 0.25, 0.3174], ["F", "4e", 0, 0.25, 0.9233], ["F", "16j", 0.2024, 0.0462, 0.121]], "relaxed_in": "r²SCAN", "starting_structure": "a calculated one from the Alexandria database"}, "ground_state": {"method": "r²SCAN", "program": "our DFT code", "energy_above_hull_meV_per_atom": 0, "magnetic_order": "none"}, "notes_on_the_results": {"notes": ["The highest energy at which Rb 4p holds most of the states is −9.47 eV, and the next band begins 1.75 eV above that."]}, "run_times": {"this_property": ["Our DFT code, r²SCAN single point with density of states (18 atoms, 5×5×5 k-mesh, 11×11×11 k-mesh for the density of states): 52 s on 16 vCPUs (Intel Xeon)."]}}